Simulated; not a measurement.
{"formula": "AuSb2P", "space_group": "Pmm2", "property": "plasma frequency and Fermi velocity", "method": {"name": "r²SCAN", "program": "The DFT code and BoltzTraP2 26.3.1", "known_error": "In our tests on 28 metals, its plasma frequencies missed the measured ones by 13% in the median and were mostly too high, most of all in the magnets Fe and FeSn, at 1.7 and 2.6 times the measured."}, "notes": ["BoltzTraP2 interpolated the bands from 936 irreducible k-points. The sums over the Fermi surface are at 300 K, without spin–orbit coupling. The plasma frequency is Drude's, unscreened. All electrons are taken to have one mean free path λ, which isn't calculated. Correlations that make electrons heavier are left out."], "structure": {"cell": {"a": 3.83, "b": 5.61, "c": 4.29}, "sites": [["Au", "1a", 0, 0, 0], ["Sb", "1b", 0, 0.5, 0.0492], ["Sb", "1c", 0.5, 0, 0.5033], ["P", "1d", 0.5, 0.5, 0.4516]], "relaxed_in": "r²SCAN", "starting_structure": "a calculated one from the Alexandria database"}, "values": {"plasma_frequency_eV": 6.81, "rms_fermi_velocity_1e5_m_per_s": 12.1, "resistivity_times_mean_free_path_1e-16_ohm_m2": 13.1, "lowest_plasma_frequency_eV": 6.24, "highest_plasma_frequency_eV": 7.3, "resistivity_times_mean_free_path_along_best_axis_1e-16_ohm_m2": 11.7, "resistivity_times_mean_free_path_along_worst_axis_1e-16_ohm_m2": 15.4}, "ground_state": {"method": "r²SCAN", "program": "dft", "energy_above_hull_meV_per_atom": 101, "magnetic_order": "none"}, "notes_on_the_results": {"notes": ["The plasma frequency is 7.30 eV along b, 6.86 along a and 6.24 along c, with a root mean square of 6.81. On their own k-mesh, these sums have 0.28 states per eV and atom at the Fermi level.", "The resistivity times λ is 11.7 × 10⁻¹⁶ Ω m² along b, 12.8 along a and 15.4 along c, with a harmonic mean of 13.1."]}, "run_times": {"this_property": ["r²SCAN single point with band energies, 4 runs (4 atoms, 480 k-points): from 13 s (bands at 140 k-points) to 18 s (bands at 320 k-points) on 4 vCPUs (AMD EPYC), summing to 65 s.", "r²SCAN single point with band energies (4 atoms, 480 k-points, bands at 936 k-points): 8 s on 16 vCPUs (AMD EPYC).", "BoltzTraP2, band interpolation and Boltzmann transport, 3 runs (4 atoms, 4 bands): from 9 s (140 irreducible k-points) to 14 s (936 irreducible k-points) on 4 vCPUs (AMD EPYC), summing to 33 s.", "Together these used 8.7 vCPU-minutes."]}}